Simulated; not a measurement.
{"formula": "MnBe2", "space_group": "P6_3/mmc", "property": "electric field gradients and quadrupole couplings", "method": {"name": "r²SCAN", "program": "dft", "known_error": "In our tests on 74 crystals, none a known magnet or with a U, 83 quadrupole couplings lay typically 10% from the measured ones, but small ones can be far off, and in four salts with nearly degenerate d orbitals Fe's Mössbauer splittings were mostly 1.6 to 3 times too large."}, "notes": ["The gradients are for atoms at rest. Vzz is the tensor's principal value of largest size. A coupling is the size of eQVzz/h, for the isotope's tabulated quadrupole moment Q (Stone, IAEA, INDC(NDS)-0833, 2021). A site's number counts its element's sites in the structure's order.", "The remaining notes are on the crystal's structure and ground state.", "r²SCAN can give a metal moments that are too large, or that the real one lacks, and can choose the wrong order.", "r²SCAN's large moments on Mn made several metals' volumes over 5% too large in our tests."], "caution": "Some of these results are doubtful; see the notes after them.", "structure": {"cell": {"a": 4.31, "c": 6.971}, "sites": [["Mn", "4f", "1/3", "2/3", 0.063], ["Be", "2a", 0, 0, 0], ["Be", "6h", 0.8316, 0.6632, 0.25]], "relaxed_in": "r²SCAN", "starting_structure": "a calculated one from the Materials Project"}, "values": {"sites": {"Mn": {"Vzz_1e21_V_per_m2": -1.36, "asymmetry": 0.27, "Vzz_axis": "at 70° to its shortest bond (to Be)", "isotope": "55Mn", "quadrupole_coupling_size_MHz": 10.9, "highest_NQR_line_MHz": 3.21}, "Be1": {"Vzz_1e21_V_per_m2": 0.08, "asymmetry": 0.09, "isotope": "9Be", "quadrupole_coupling_size_MHz": 0.104, "highest_NQR_line_MHz": 0.052}, "Be2": {"Vzz_1e21_V_per_m2": 0.06, "asymmetry": 0.99, "isotope": "9Be", "quadrupole_coupling_size_MHz": 0.079, "highest_NQR_line_MHz": 0.046}}}, "ground_state": {"method": "r²SCAN", "program": "dft", "energy_above_hull_meV_per_atom": 0, "magnetic_order": "antiferromagnetic"}, "notes_on_the_results": {"notes": ["By Löwdin's projections, Mn's d orbitals hold 5.59 electrons, and dxy + dx²−y² − (dxz + dyz)/2 − dz² is −0.09, with z along the axis of Vzz. These counts move charge from anions to cations, so they compare only between sites with like neighbours, and to about 0.03 electron. A positive imbalance makes Vzz more positive, but uneven p orbitals, which aren't counted, often outweigh it.", "At Be1 and Be2, a coarser mesh of k-points may change the gradient by up to a quarter, or by 0.04 × 10²¹ V/m² where it is small.", "The gradients are those of the magnetic state, whose order, uneven filling of the orbitals or slight distortion can give a site a gradient or an asymmetry that the structure's symmetry forbids. Where it makes a site's atoms differ, the largest is given. Vzz runs from +0.04 to +0.06 at Be2. An NQR line leaves out the hyperfine field of that order, which would split it.", "Where the asymmetry is near 1, Vzz's sign and axis say little.", "The remaining notes are on the crystal's structure and ground state.", "In its magnetic order, a distortion strains the crystal by up to 1.0% and shifts atoms by up to 0.01 Å, which is averaged out in the structure that is given."]}, "run_times": {"this_property": ["r²SCAN single point with electric field gradients, 2 runs (24 atoms, spin-polarised): 23 s (400 k-points) and 53 s (840 k-points) on 16 vCPUs (AMD EPYC).", "r²SCAN single point (24 atoms, 400 k-points, spin-polarised): 42 s on 16 vCPUs (AMD EPYC).", "Together these used 31 vCPU-minutes."]}}